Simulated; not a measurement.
{"series": "The ions of Mo(NtBu)2(OH)ₙ, in the gas", "what_changes": "the number of OH ligands, n", "about": "These values are gathered from the members' own records, and the series may have further members that aren't given here. A pair of members is compared in the methods that have both. The methods disagree on it if two put it in opposite orders, each by more than any stated margin, and it's otherwise too close to tell if one is within that margin. Signs are counted likewise. A percentage is null where the mean size is within the margin. Agreement between methods doesn't show that they're right.", "quantities": [{"quantity": "the vertical ionisation energy, in eV", "methods_and_checks": ["Single points in PySCF, in a triple-zeta basis with diffuse functions (quadruple zeta for CCSD(T)), on ωB97X-D3(BJ) structures, with a shared spin–orbit shift and, unless the value is vertical, zero-point energy. A member may never have been made. The check that follows covers only the members that are marked as within it. On 24 measured vertical ionisation energies of transition metals' compounds (d⁰ and d¹⁰ halides and oxides, metallocenes and two carbonyls), ωB97M-V is off by a mean of 0.22 eV (2.3%), which passes the limit of 5% that was set beforehand, as do its trends."], "members": [{"member": "Mo(NtBu)2", "note": "The methods disagree on the spin of Mo(NtBu)2: the singlet is lower in B2GP-PLYP-D3(BJ), by up to 0.08 eV. The relaxed Mo(NtBu)2 is taken as the triplet in every method.", "ωB97M-V": 6.41, "PBE0-D3(BJ)": 6.28, "r²SCAN-D4": 6.22, "B2GP-PLYP-D3(BJ)": 6.09}, {"member": "Mo(NtBu)2(OH)", "ωB97M-V": 7.55, "PBE0-D3(BJ)": 7.45, "r²SCAN-D4": 7.36, "B2GP-PLYP-D3(BJ)": 7.19}, {"member": "Mo(NtBu)2(OH)2", "note": "In the reference determinant of B2GP-PLYP-D3(BJ), Mo(NtBu)2(OH)2⁺ at the neutral's structure is a mixture of spins (⟨S²⟩ is 1.01, against 0.75 for a pure doublet), which makes B2GP-PLYP-D3(BJ) less sure.", "ωB97M-V": 8.55, "PBE0-D3(BJ)": 8.27, "r²SCAN-D4": 8.09, "B2GP-PLYP-D3(BJ)": 8.93}], "agreement": {"margin": 0.05, "all methods": {"on_each_member's_sign": {"agree": 3, "disagree": 0}, "on_each_pair's_order": {"agree": 3, "disagree": 0}}, "PBE0-D3(BJ) against ωB97M-V": {"on_each_member's_sign": {"agree": 3, "disagree": 0}, "on_each_pair's_order": {"agree": 3, "disagree": 0}, "mean_difference": -0.17, "mean_absolute_difference_as_percent_of_the_mean_size": 2.3, "mean_absolute_difference_in_changes_between_members_as_percent_of_their_mean_size": 8.4}, "r²SCAN-D4 against ωB97M-V": {"on_each_member's_sign": {"agree": 3, "disagree": 0}, "on_each_pair's_order": {"agree": 3, "disagree": 0}, "mean_difference": -0.28, "mean_absolute_difference_as_percent_of_the_mean_size": 3.7, "mean_absolute_difference_in_changes_between_members_as_percent_of_their_mean_size": 12.6}, "B2GP-PLYP-D3(BJ) against ωB97M-V": {"on_each_member's_sign": {"agree": 3, "disagree": 0}, "on_each_pair's_order": {"agree": 3, "disagree": 0}, "mean_difference": -0.1, "mean_absolute_difference_as_percent_of_the_mean_size": 4.7, "mean_absolute_difference_in_changes_between_members_as_percent_of_their_mean_size": 34.6}}}, {"quantity": "the adiabatic ionisation energy, in eV", "methods_and_checks": ["Single points in PySCF, in a triple-zeta basis with diffuse functions (quadruple zeta for CCSD(T)), on ωB97X-D3(BJ) structures, with a shared spin–orbit shift and, unless the value is vertical, zero-point energy. A member may never have been made. Each ion has the lowest form that any start reached. Other isomers weren't searched for, and may lie lower. The check that follows covers only the members that are marked as within it. On 23 measured adiabatic ionisation energies of transition metals' compounds (small oxides, carbonyls, Cp compounds and three monofluorides), ωB97M-V is off by a mean of 0.22 eV (2.9%), which passes the limit of 5% that was set beforehand, as do its trends."], "members": [{"member": "Mo(NtBu)2", "note": "The methods disagree on the spin of Mo(NtBu)2: the singlet is lower in B2GP-PLYP-D3(BJ), by up to 0.08 eV. The relaxed Mo(NtBu)2 is taken as the triplet in every method. In B2GP-PLYP-D3(BJ) the adiabatic ionisation energy is above the vertical one, by up to 0.33 eV in electronic energy, which a method's own lowest structures and states couldn't give. These are single points on ωB97X-D3(BJ)'s, so at least one of the two values is poor there. Its own record has more doubts.", "ωB97M-V": 6.25, "PBE0-D3(BJ)": 6.14, "r²SCAN-D4": 6.13, "B2GP-PLYP-D3(BJ)": 6.45}, {"member": "Mo(NtBu)2(OH)", "ωB97M-V": 7.1, "PBE0-D3(BJ)": 6.94, "r²SCAN-D4": 6.86, "B2GP-PLYP-D3(BJ)": 6.63}, {"member": "Mo(NtBu)2(OH)2", "note": "In the reference determinant of B2GP-PLYP-D3(BJ), Mo(NtBu)2(OH)2⁺ is a mixture of spins (⟨S²⟩ is 1.01, against 0.75 for a pure doublet), which makes B2GP-PLYP-D3(BJ) less sure.", "ωB97M-V": 7.63, "PBE0-D3(BJ)": 7.41, "r²SCAN-D4": 7.31, "B2GP-PLYP-D3(BJ)": 8.03}], "agreement": {"margin": 0.05, "all methods": {"on_each_member's_sign": {"agree": 3, "disagree": 0}, "on_each_pair's_order": {"agree": 3, "disagree": 0}}, "PBE0-D3(BJ) against ωB97M-V": {"on_each_member's_sign": {"agree": 3, "disagree": 0}, "on_each_pair's_order": {"agree": 3, "disagree": 0}, "mean_difference": -0.163, "mean_absolute_difference_as_percent_of_the_mean_size": 2.3, "mean_absolute_difference_in_changes_between_members_as_percent_of_their_mean_size": 8.0}, "r²SCAN-D4 against ωB97M-V": {"on_each_member's_sign": {"agree": 3, "disagree": 0}, "on_each_pair's_order": {"agree": 3, "disagree": 0}, "mean_difference": -0.227, "mean_absolute_difference_as_percent_of_the_mean_size": 3.2, "mean_absolute_difference_in_changes_between_members_as_percent_of_their_mean_size": 14.5}, "B2GP-PLYP-D3(BJ) against ωB97M-V": {"on_each_member's_sign": {"agree": 3, "disagree": 0}, "on_each_pair's_order": {"agree": 3, "disagree": 0}, "mean_difference": 0.0433, "mean_absolute_difference_as_percent_of_the_mean_size": 5.1, "mean_absolute_difference_in_changes_between_members_as_percent_of_their_mean_size": 63.0}}}, {"quantity": "the adiabatic electron affinity, in eV", "methods_and_checks": ["Single points in PySCF, in a triple-zeta basis with diffuse functions (quadruple zeta for CCSD(T)), on ωB97X-D3(BJ) structures, with a shared spin–orbit shift and, unless the value is vertical, zero-point energy. A member may never have been made. Each ion has the lowest form that any start reached. Other isomers weren't searched for, and may lie lower. The check that follows covers only the members that are marked as within it. On 36 measured adiabatic electron affinities of transition metals' compounds (mostly oxides and carbonyls, with only two halides), ωB97M-V is off by a mean of 0.20 eV (9.8%), which passes the limit of 12% that was set beforehand, as do its trends."], "members": [{"member": "Mo(NtBu)2", "note": "The methods disagree on the spin of Mo(NtBu)2: the singlet is lower in B2GP-PLYP-D3(BJ), by up to 0.08 eV. The relaxed Mo(NtBu)2 is taken as the triplet in every method.", "ωB97M-V": 1.4, "PBE0-D3(BJ)": 1.31, "r²SCAN-D4": 1.26, "B2GP-PLYP-D3(BJ)": 1.11}, {"member": "Mo(NtBu)2(OH)", "ωB97M-V": 1.43, "PBE0-D3(BJ)": 1.19, "r²SCAN-D4": 1.15, "B2GP-PLYP-D3(BJ)": 1.31}, {"member": "Mo(NtBu)2(OH)2", "ωB97M-V": 0.86, "PBE0-D3(BJ)": 0.7, "r²SCAN-D4": 0.66, "B2GP-PLYP-D3(BJ)": 0.44}], "agreement": {"margin": 0.05, "all methods": {"on_each_member's_sign": {"agree": 3, "disagree": 0}, "on_each_pair's_order": {"agree": 2, "disagree": 1}}, "PBE0-D3(BJ) against ωB97M-V": {"on_each_member's_sign": {"agree": 3, "disagree": 0}, "on_each_pair's_order": {"agree": 2, "disagree": 0, "too_close_to_tell": 1}, "mean_difference": -0.163, "mean_absolute_difference_as_percent_of_the_mean_size": 13.3, "mean_absolute_difference_in_changes_between_members_as_percent_of_their_mean_size": 26.3}, "r²SCAN-D4 against ωB97M-V": {"on_each_member's_sign": {"agree": 3, "disagree": 0}, "on_each_pair's_order": {"agree": 2, "disagree": 0, "too_close_to_tell": 1}, "mean_difference": -0.207, "mean_absolute_difference_as_percent_of_the_mean_size": 16.8, "mean_absolute_difference_in_changes_between_members_as_percent_of_their_mean_size": 24.6}, "B2GP-PLYP-D3(BJ) against ωB97M-V": {"on_each_member's_sign": {"agree": 3, "disagree": 0}, "on_each_pair's_order": {"agree": 2, "disagree": 0, "too_close_to_tell": 1}, "mean_difference": -0.277, "mean_absolute_difference_as_percent_of_the_mean_size": 22.5, "mean_absolute_difference_in_changes_between_members_as_percent_of_their_mean_size": 52.6}}}, {"quantity": "the peak of the total cross section for ionisation by electrons, in Å²", "methods_and_checks": ["The binary-encounter-Bethe (BEB) model, on PySCF's Hartree–Fock orbitals with its threshold moved to DFT's ionisation energy, or on G₀W₀'s levels from ωB97X-D3(BJ). Both have core potentials beyond Ne. On 1 measured peak cross section of a transition metal's compound, BEB on Hartree–Fock's levels is off by 0.30 Å² (2.0%), but that is too few to judge."], "members": [{"member": "Mo(NtBu)2", "note": "The methods disagree on the spin of Mo(NtBu)2: the singlet is lower in B2GP-PLYP-D3(BJ), by up to 0.08 eV. The relaxed Mo(NtBu)2 is taken as the triplet in every method.", "BEB on Hartree–Fock's levels": 29.7, "BEB on G₀W₀'s levels": 35.1}, {"member": "Mo(NtBu)2(OH)", "BEB on Hartree–Fock's levels": 30.3, "BEB on G₀W₀'s levels": 35.7}, {"member": "Mo(NtBu)2(OH)2", "BEB on Hartree–Fock's levels": 31.6, "BEB on G₀W₀'s levels": 37.1}], "agreement": {"BEB on G₀W₀'s levels against BEB on Hartree–Fock's levels": {"on_each_member's_sign": {"agree": 3, "disagree": 0}, "on_each_pair's_order": {"agree": 3, "disagree": 0}, "mean_difference": 5.43, "mean_absolute_difference_as_percent_of_the_mean_size": 17.8, "mean_absolute_difference_in_changes_between_members_as_percent_of_their_mean_size": 5.3}}}, {"quantity": "the mean static electronic polarisability, in Å³", "methods_and_checks": ["ωB97M-V without its VV10 term, in PySCF, with all electrons in x2c-TZVPPall and diffuse functions. The polarisability is the electronic part alone, from the dipole in small static fields. The check that follows covers only the members that are marked as within it. On 16 measured polarisabilities (of hydrides, halides, three metallocenes and OsO4), ωB97M-V is off by a mean of 0.31 Å³ (3.6%), which passes the limit of 6% that was set beforehand, as do its trends."], "members": [{"member": "Mo(NtBu)2", "note": "The methods disagree on the spin of Mo(NtBu)2: the singlet is lower in B2GP-PLYP-D3(BJ), by up to 0.08 eV. The relaxed Mo(NtBu)2 is taken as the triplet in every method.", "ωB97M-V": 26.3}, {"member": "Mo(NtBu)2(OH)", "ωB97M-V": 25.2}, {"member": "Mo(NtBu)2(OH)2", "ωB97M-V": 25.5}]}]}